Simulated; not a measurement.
{"formula": "LaRh2", "space_group": "Fd-3m", "property": "relaxed structure and ground state", "method": {"name": "SCAN", "program": "VASP 6.6.1", "in_general": "The crystal is relaxed with density functional theory in VASP, a plane-wave PAW code, using SCAN, a meta-GGA functional, with spin. DFT starts from a learned potential's guess (PET-MAD or PET-OMat) where that lies near the starting structure, and from the starting structure too where the guess goes far. A few collinear magnetic orders are tried wherever a moment survives, and the relaxation keeps the starting symmetry unless such an order lowers it. All this is at 0 K, for perfectly ordered crystals, without zero-point energy, spin–orbit coupling, a Hubbard U or long-range dispersion forces. VASP gives the energies, forces and stresses, and our own optimiser moves the atoms and the cell, with the stress corrected for the finite cutoff."}, "structure": {"origin_choice": 2, "cell": {"a": 7.622}, "sites": [["La", "8a", 0.125, 0.125, 0.125], ["Rh", "16d", 0.5, 0.5, 0.5]], "relaxed_in": "SCAN", "starting_structure": "a measured one from the Crystallography Open Database", "before_relaxation": {"space_group": "Fd-3m", "origin_choice": 2, "cell": {"a": 7.628}, "sites": [["La", "8a", 0.125, 0.125, 0.125], ["Rh", "16d", 0.5, 0.5, 0.5]]}}, "values": {"volume_Å3_per_atom": 18.45, "density_g_per_cm3": 10.34, "formation_energy_eV_per_atom": -0.754, "band_gap_eV": 0.0, "magnetic_order": "none"}, "measured": ["Measured at an unlisted temperature: a = 7.628 Å (Transactions of the Metallurgical Society of AIME 245, 1561, 1969; COD 1539384). The relaxed volume is 0.2% smaller."], "notes_on_the_results": {"notes": ["Relaxed LaRh₂: space group Fd-3m, 6 atoms in the primitive cell, 18.45 Å³ per atom, 10.34 g/cm³", "Neighbours: La has 12 Rh at 3.16 Å and 4 La at 3.30 Å. Rh has 6 Rh at 2.69 Å and 6 La at 3.16 Å [icosahedron].", "Formation energy: −0.754 eV per atom, from double hcp La (space group P6_3/mmc) and fcc Rh (space group Fm-3m).", "Magnetism: no moments. No lower state came from starting with parallel spins.", "Band gap (SCAN): none, so it is a metal. The density of states at the Fermi level, averaged over about 0.1 eV, is 0.42 per eV per atom."]}, "run_times": {"this_calculation": ["The learned potential PET-MAD, first guess at the structure, which DFT may not use (6 atoms): 12 s on 4 vCPUs (AMD EPYC).", "VASP, SCAN single point, 4 runs (6 atoms): from 99 s (4×4×4 k-mesh, spin-polarised, light settings) to 5.6 min (432 k-points) on 4 vCPUs (Intel Xeon), summing to 13 min.", "The learned potential PET-OMat, finite-difference Hessian to precondition DFT's relaxation (6 atoms): 10 s on 4 vCPUs (AMD EPYC).", "VASP, SCAN relaxation (6 atoms, 6×6×6 k-mesh, 3 steps): 4.7 min on 4 vCPUs (Intel Xeon).", "VASP, SCAN single point with band energies (6 atoms, 432 k-points, bands at 45 k-points): 3.5 min on 4 vCPUs (Intel Xeon).", "Together these used 85 vCPU-minutes."]}}